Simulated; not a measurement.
{"material": "amorphous Zr₆₉Hf₂₄Al₇ oxynitride with 50% N", "nominal_atomic_percent": {"Al": 2.72, "Hf": 9.33, "N": 30.56, "O": 30.56, "Zr": 26.83}, "how_its_cells_were_made": "The learned potential PET-MAD-S 1.6 cooled 6 melts of about 100 atoms (starting temperature 4100 to 4500 K) at 90 to 99 K/ps, with its pressure corrected to DFT's, to 45% of their starting temperature, and then to 300 K in a few ps. VASP, in r²SCAN+rVV10 without spin, then relaxed each glass's atoms and volume at 0 K. Springs kept the hot anions from pairing. So fast a quench leaves more disorder than a real glass has, and the composition may really crystallise or unmix.", "cell": "Number 1 of 6. One cell's values scatter about the glass's.", "atoms_in_the_cell": {"Al": 3, "Hf": 9, "N": 31, "O": 30, "Zr": 27}, "structure": {"method": "A learned potential's quench, last relaxed in r²SCAN+rVV10 by our DFT code.", "cubic_cell_side_angstrom": 10.949, "positions_angstrom": {"Al": [[1.78, 2.27, 1.38], [7.79, 2.52, 10.53], [2.42, 5.28, 0.58]], "Hf": [[2.85, 10.65, 2.88], [10.4, 2.24, 4.13], [10.85, 7.01, 10.72], [7.54, 0.31, 8.36], [1.33, 4.95, 3.44], [6.91, 2.38, 5.84], [5.39, 2.66, 8.77], [4.62, 0.05, 6.14], [6.86, 5.54, 5.91]], "N": [[0.91, 5.67, 1.55], [6.32, 1.46, 10.16], [10.9, 6.77, 6.68], [8.01, 9.49, 7.23], [6.56, 10.36, 1.3], [3.07, 1.7, 2.62], [0.63, 2.69, 10.77], [7.91, 6.72, 7.29], [5.1, 6.29, 5.49], [9.69, 0.42, 3.4], [1.14, 0.14, 0.98], [3.89, 6.29, 1.08], [3.86, 9.57, 1.5], [1.4, 9.23, 3.28], [10.56, 9.58, 6.3], [8.6, 3.11, 4.52], [8.95, 7.61, 9.74], [0.47, 3.93, 5.18], [8.16, 5.84, 4.4], [6.2, 3.91, 7.06], [8.96, 1.72, 9.24], [5.96, 1.12, 7.39], [4.32, 4.5, 9.19], [6.68, 9.64, 9.62], [2.13, 4.45, 7.52], [9.19, 10.61, 0.69], [8.54, 1.15, 6.51], [4.22, 9.99, 4.35], [0.65, 8.1, 9.07], [8.72, 2.6, 1.2], [0.54, 3.12, 2.59]], "O": [[9.94, 5.18, 10.17], [7.08, 4.09, 10.01], [10.76, 6.33, 3.99], [7.27, 7.93, 2.08], [3.56, 1.92, 9.02], [6.14, 4.96, 1.71], [6.04, 4.13, 4.21], [0.89, 2.22, 8.04], [2.13, 9.0, 6.2], [6.38, 2.19, 2.52], [5.43, 1.43, 4.89], [2.82, 0.79, 6.43], [7.21, 10.35, 4.0], [6.37, 6.7, 9.61], [1.52, 8.12, 0.59], [8.97, 5.28, 1.86], [0.59, 10.78, 9.09], [3.69, 3.4, 5.59], [3.38, 4.47, 3.22], [2.88, 3.56, 0.53], [9.67, 8.71, 3.96], [3.63, 9.97, 9.56], [3.37, 6.89, 7.29], [0.34, 1.3, 5.78], [2.36, 6.88, 4.21], [4.66, 7.66, 3.34], [9.89, 8.09, 1.3], [5.07, 9.09, 6.81], [9.21, 4.3, 7.44], [1.68, 5.62, 9.93]], "Zr": [[7.68, 3.93, 2.8], [9.74, 8.19, 7.79], [5.78, 9.36, 2.88], [10.4, 4.0, 0.95], [1.58, 6.49, 8.02], [10.55, 0.94, 10.55], [8.93, 7.01, 2.95], [2.24, 3.36, 9.39], [10.65, 9.92, 2.21], [3.85, 8.01, 5.41], [8.01, 8.94, 0.31], [5.25, 10.68, 10.68], [7.93, 0.75, 2.18], [9.9, 5.28, 5.63], [9.86, 2.41, 7.53], [4.57, 2.64, 3.53], [1.89, 2.81, 6.25], [4.94, 5.69, 3.17], [4.12, 4.93, 7.04], [1.14, 10.66, 7.05], [8.23, 5.65, 9.09], [8.82, 10.33, 5.35], [2.78, 7.77, 2.12], [0.57, 8.16, 4.92], [6.53, 8.27, 8.04], [1.9, 9.68, 10.36], [5.35, 5.41, 10.72]]}}, "density": {"method": "The volume that VASP's r²SCAN+rVV10 gave after the learned potential's quench.", "known_error": "It was 4% from the measured density (root mean square) in 45 oxide glasses and dense films.", "g_per_cm3": 6.41}, "thermal_conductivity": {"method": "Calculated by the harmonic theory of Allen and Feldman, in r²SCAN+rVV10 without spin, by our plane-wave PAW DFT code. That relaxed the cell's atoms again at its volume, to 0.003 eV/Å, and found its force constants by perturbation theory, at 500 eV and Γ. They were interpolated to 4×4×4 wavevectors, with the long-ranged forces of the Born charges. A mode's diffusivity sums its couplings to the others by the heat flux, and we gave that sum's delta function a Gaussian's standard deviation of 1.2 meV, which is four spacings of the lower half of the modes. The modes have Bose–Einstein statistics, and the structure is frozen at every temperature. Anharmonicity, the long free paths of sound waves, any electrons' heat and a film's interfaces are left out.", "known_error": "It usually reads low, and it failed its check on films. For about 55 bulk oxide glasses at room temperature, it gave a median 0.8 of the measured value, and 0.65 to 1.1 for eight in ten. About a quarter of those were measured as diffusivities, which we multiplied by our own heat capacities. For 19 oxide and nitride films the median was 0.8 too, but that range was 0.5 to 1.6, and it predicted the changes between one laboratory's films no better than assuming none. In–Zn and In–Ga–Zn oxides read 0.45 to 0.75, and no oxide of Hf or Zr could be checked. Other temperatures are nearly unchecked, and the cold values can be much lower still, as Si₃N₄'s was at 100 K.", "at_300_k_w_per_m_k": 0.922, "along_x_y_and_z_at_300_k_w_per_m_k": [0.975, 0.954, 0.837], "by_temperature_w_per_m_k": {"100 K": 0.458, "150 K": 0.636, "200 K": 0.765, "250 K": 0.857, "300 K": 0.922, "400 K": 1.0, "500 K": 1.05, "600 K": 1.07}}, "dielectric_response": {"method": "Perturbation theory in r²SCAN+rVV10 by our DFT code, on a shifted 2×2×2 mesh, with the ions' part from the harmonic modes at Γ. One soft mode can dominate that part in a cell.", "known_error": "These weren't themselves checked against measurements. In 356 oxide cells both constants were a median 2% above those of a method in VASP, whose static constant erred by about 25% against measured oxides. That one was 1.6 to 1.8 times too high for five of nine films with much La or Zr, and only 0.4 to 0.6 of the four highest measured constants, those of Nb₂O₅, SrTa₂O₆, LaLuO₃ and a bismuth borate.", "electronic_dielectric_constant": 6.13, "static_dielectric_constant": 24.2, "mean_born_charges_e": {"Al": 2.87, "Hf": 4.5, "N": -3.37, "O": -2.7, "Zr": 5.05}}, "run_times": ["r²SCAN+rVV10 relaxation, perturbation theory with a field and Allen–Feldman sums in our DFT code (100 atoms): 679 s on 16 vCPUs (AMD EPYC)."]}